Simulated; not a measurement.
{"step": "NO* → N* + O*", "face": "η₂-CuAl(001)", "about": "Part of a network of reactions for the thermal atomic layer deposition of CuAl on itself. The slab was cut from the crystal at rev-vdW-DF2's lattice (a = 12.064, b = 4.085, c = 6.914 Å), and is 11.3 Å thick, with its lowest 70% of atoms held and Al and Cu outermost. That cell is monoclinic, with β = 124.9°. In rev-vdW-DF2 it had the lowest surface energy of 43 endings of 6 low-index faces that aren't polar, each in its smallest cell, at chemical potentials midway between those of the film's equilibria with its two neighbouring solids. In rev-vdW-DF2's tests of this slab with Cl, CO and an adatom, a finer k-mesh than the energies' moved an energy of adsorption by up to 0.02 eV (1.6%), a wider cell (where the site was the same) by 0.01 eV (1.1%), and more held layers by 0.05 eV (3.6%), where the percentages are of those energies' mean size. The film is taken to be this form of the crystal, though it may grow in another, or be amorphous.", "method": "Plane-wave PAW DFT in our DFT code. rev-vdW-DF2 made the structures and vibrations, from starts that learned potentials proposed, and r²SCAN+rVV10, optB88-vdW and RPBE are single points on those structures. optB88-vdW is close kin to rev-vdW-DF2, so their agreement shows little, and RPBE has no dispersion, so it binds large fragments too weakly. A star marks what is adsorbed. Each fragment is alone in its cell on a clean face, where a film that grows is crowded and rough. Energies are electronic, with no zero-point energy unless they say so. The slab is Al60Cu55, with its lowest 80 atoms held, in a cell of 1.23 nm² by 25 Å, with a dipole correction. Its k-mesh is 2×2 shifted for structures and 3×3 shifted for energies, which are extrapolated from a Gaussian smearing of 0.2 eV. Each energy had a search for lower electronic states. rev-vdW-DF2's also tested for a magnet, and the other methods have spin only where it found one. Wavenumbers are with the slab held still, so by the reduced mass the stretch of a bond to one of its atoms is too low, by up to about half where that atom is much the lighter. Reactants and products are each at their lowest found, and apart, from runs that aren't among those timed here. Atoms count as bonded within 1.22 times the sum of their covalent radii plus 0.1 Å, and hollows of different stacking aren't told apart.", "search": "The learned potential PET-MAD began 18 scans and 40 guesses with the bonds half made, and refined the lowest, which it also tried at 24 other places. Another learned potential climbed from 32 copies of the lowest tops. DFT tried 2 of the lowest paths, and a lower one may exist. Moves between sites and conformers are taken to be faster than the step. One calculator jumped between all these structures, which is the likely cause of any warning on its trajectory's energy.", "known_errors": ["Against 15 barriers of small molecules on Ru, Rh, Ir and NiAl, derived from measurements (three are those of functionals that match molecular beams, one of them RPBE), the mean absolute error was 0.41 eV (46% of the mean size) in rev-vdW-DF2, 0.50 (55%) in r²SCAN+rVV10, 0.35 (39%) in optB88-vdW and 0.16 (18%) in RPBE. On average rev-vdW-DF2 put the 7 from the gas 0.56 eV (77%) too low, the 5 splittings on the surface 0.29 eV (31%) too low and the 3 recombinations 0.28 eV (22%) too high. In rev-vdW-DF2, 29 differences between them of over 0.2 eV (0.87 on average) were 58% off, and 86% had the right sign. So rev-vdW-DF2 missed our pass mark (0.2 eV and 25%, with differences under 50% off and 85% right in sign). RPBE met it. Trends between faces are barely tested. No measured case had a halogen, a precursor or a large ligand, or was on Mo or a silicide.", "A random 162 steps were searched again on PET-MAD alone, about three times as hard and from another seed. In rev-vdW-DF2 its top was over 0.1 eV lower (about 14% of a typical barrier) in 24, and that much higher in 11. Only 10 of the lower ones were converged saddles that lead to the products, and those were at most 0.5 eV lower.", "As a test of the program alone, VASP made r²SCAN+rVV10 single points on the same structures for 1099 steps of smaller fragments without spin. Its barriers differed from our DFT code's by a mean 0.004 eV (0.6% of their mean size), and by at most 0.03."], "outcome": "The top is a saddle that was converged on DFT's forces, with a negative curvature along its mode. DFT relaxations from its two sides gave the structures before and after it. Those could stop at 0.05 eV/Å, so either may be a shelf and no true minimum.", "top_above_the_reactants_eV": {"rev-vdW-DF2": 0.16, "r²SCAN+rVV10": 0.2, "optB88-vdW": 0.13, "RPBE": 0.19, "range": "0.07 eV, 41% of their mean size (0.07 eV without RPBE)"}, "reaction_energy_eV": {"rev-vdW-DF2": -2.46, "r²SCAN+rVV10": -2.57, "optB88-vdW": -2.6, "RPBE": -2.47, "range": "0.14 eV, 6% of their mean size (0.14 eV without RPBE)", "signs": "agree"}, "rates": {"about": "By transition-state theory, at kT/h over the highest in free energy of the top and the two sides, with no tunnelling, diffusion or count of equivalent paths. Where two fragments meet, a constant is per site, and is to be multiplied by both coverages. The adsorbate's atoms vibrate harmonically on a rigid slab, with imaginary modes and those under 50 cm⁻¹ raised to that, which understates the entropy of what is loosely bound.", "°C": [200, 300, 400], "forward": {"rev-vdW-DF2_zero_point_change_to_the_top_eV": -0.03, "rev-vdW-DF2_prefactor_over_the_top_at_300_°C_per_s": "7.8e+12", "log10_rate_constant_per_s": {"rev-vdW-DF2": [11.5, 11.8, 12.0], "r²SCAN+rVV10": [11.0, 11.4, 11.6], "optB88-vdW": [11.9, 12.1, 12.2], "RPBE": [11.1, 11.5, 11.7], "range": [0.9, 0.7, 0.6], "range_without_RPBE": [0.9, 0.7, 0.6]}}, "backward": {"rev-vdW-DF2_zero_point_change_to_the_top_eV": -0.04, "rev-vdW-DF2_prefactor_over_the_top_at_300_°C_per_s": "7.2e+12", "log10_rate_constant_per_s": {"rev-vdW-DF2": [-14.7, -9.8, -6.4], "r²SCAN+rVV10": [-16.4, -11.2, -7.6], "optB88-vdW": [-15.8, -10.8, -7.2], "RPBE": [-15.2, -10.3, -6.8], "range": [1.7, 1.4, 1.2], "range_without_RPBE": [1.7, 1.4, 1.2]}}}, "in_rev-vdW-DF2": {"apart": {"NO*": "N to 2 Al and 1 Cu; O to 1 Al", "N*": "N to 2 Al and 2 Cu", "O*": "O to 2 Al"}, "along_the_path": {"before": {"eV_against_the_top_on_the_structures_mesh": -0.17, "parting_N1–O2_Å": 1.51, "bonded": "N to 2 Al and 1 Cu; O to 1 Al"}, "top": {"eV_against_the_top_on_the_structures_mesh": 0.0, "parting_N1–O2_Å": 1.84, "bonded": "N to 2 Al and 1 Cu; O to 1 Al and 1 Cu"}, "after": {"eV_against_the_top_on_the_structures_mesh": -1.91, "parting_N1–O2_Å": 3.88, "bonded": "N to 2 Al and 2 Cu; O to 2 Al and 1 Cu"}}, "at_the_top": {"bonds_to_the_slab_Å": {"N1–Al(s)": [1.88, 1.89], "N1–Cu(s)": [2.12], "O2–Al(s)": [1.79], "O2–Cu(s)": [2.06]}, "bader_charge_e": -2.48, "bader_charges_e": {"N1": -1.41, "O2": -1.07}, "work_function_eV": {"clean": 4.09, "with_it": 4.37}, "d_band_centre_of_the_bonded_atoms_when_clean_eV": -3.68, "largest_move_of_a_slab_atom_Å": 0.31, "wavenumbers_cm-1": "454i 235 293 312 510 663", "structure_Å": "N1 0.00 0.00 0.57; O2 1.68 0.38 1.22; Cu(s) 0.69 0.08 -1.43; Al(s) -0.69 1.67 0.05; Al(s) -0.45 -1.80 0.17; Al(s) 2.82 -0.36 0.06; Cu(s) 1.89 2.08 0.09"}}, "run_times": ["a search for a fragment's poses with the learned potential PET-MAD (117 atoms): 238 s on 16 vCPUs (AMD EPYC).", "a search for a step's saddles with the learned potential PET-MAD (117 atoms): 1,174 s on 16 vCPUs (Intel Xeon).", "rev-vdW-DF2 search for a saddle and its ends in our DFT code, with the learned potential PET-MAD choosing the steps (117 atoms): 1,302 s on 16 vCPUs (Intel Xeon).", "rev-vdW-DF2 relaxation of a slab in our DFT code (115 atoms): 109 s on 16 vCPUs (Intel Xeon).", "rev-vdW-DF2 single point on a slab in our DFT code, with a search for lower electronic states, 3 runs (115 to 117 atoms): 31 to 641 s each on 16 vCPUs (AMD EPYC, Intel Xeon).", "r²SCAN+rVV10 single point on a slab in our DFT code, with a search for lower electronic states, 2 runs (115 to 117 atoms): 258 to 564 s each on 16 vCPUs (AMD EPYC, Intel Xeon).", "optB88-vdW single point on a slab in our DFT code, with a search for lower electronic states, 2 runs (115 to 117 atoms): 45 to 58 s each on 16 vCPUs (AMD EPYC).", "RPBE single point on a slab in our DFT code, with a search for lower electronic states, 2 runs (115 to 117 atoms): 44 to 65 s each on 16 vCPUs (AMD EPYC).", "searches for saddles and their ends with a learned potential, and not DFT (117 atoms): 19 s on one shared H100.", "rev-vdW-DF2 force constants of an adsorbate by finite differences in our DFT code (117 atoms): 222 s on 16 vCPUs (AMD EPYC)."]}